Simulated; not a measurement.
{"formula": "AgH3F6", "space_group": "P-1", "property": "effective masses", "method": {"name": "r²SCAN+rVV10 without spin–orbit coupling or phonons, as the bare bands' conductivity masses, averaged over each edge's carriers at 300 K", "program": "The DFT code and BoltzTraP2 26.3.1"}, "notes": ["A carrier's mass is the harmonic mean over directions.", "The distance to the next band is the least at one k-point, among the states within 0.1 eV of the edge.", "Values are capped at 50 mₑ. A heavier mass is only rough, and the interpolation's noise can make it far too light.", "Coordinates of k are in the reciprocal axes of the conventional cell.", "The remaining notes are on the crystal's structure and ground state.", "In our tests on oxides and fluorides of Cu or Ag that is beyond divalent, the gap in r²SCAN+rVV10 was typically 45 to 65% narrower than HSE06's, which may itself be too wide."], "caution": "Some of these results are doubtful; see the notes after them.", "values": {"electron_mass_mₑ": 3.5, "electron_masses_by_direction_mₑ": {"at 2° from [110]": 1.6, "at 10° from [1−10]": 5.0, "at 2° from the normal to the ab plane": 41}, "electron_mass_within_layers_mₑ": 2.4, "electron_density_of_states_mass_mₑ": 6.8, "effective_density_of_conduction_states_at_300_K_per_cm3": 4.4e+20, "conduction_bottom_at": "near k = (−0.38, 0.38, 0.43)", "distance_to_the_next_conduction_band_eV": 0.89, "hole_mass_mₑ": 4.5, "hole_masses_by_direction_mₑ": {"at 5° from [1−10]": 2.4, "at 3° from [110]": 4.1, "normal to the ab plane": "over 50"}, "hole_mass_within_layers_mₑ": 3.0, "hole_density_of_states_mass_mₑ": 5.8, "effective_density_of_valence_states_at_300_K_per_cm3": 3.5e+20, "valence_top_at": "zone-boundary point k = (0.5, −0.5, 0)", "distance_to_the_next_valence_band_eV": 0.3}, "structure": {"cell": {"a": 5.137, "b": 5.836, "c": 7.273, "alpha": 95.41, "beta": 98.79, "gamma": 98.04}, "sites": [["Ag", "1a", 0, 0, 0], ["Ag", "1e", -0.5, -0.5, 0], ["H", "2i", -0.0068, 0.5058, 0.3069], ["H", "2i", 0.2553, 1.0047, 0.6185], ["H", "2i", 0.7514, 0.7377, 0.5803], ["F", "2i", 0.2837, 0.4228, 0.7588], ["F", "2i", 0.2091, -0.0829, 0.717], ["F", "2i", 0.1525, 0.7304, 0.0541], ["F", "2i", 0.173, 0.4944, 0.3608], ["F", "2i", 0.3102, 0.1186, 0.4437], ["F", "2i", 0.3572, 0.1986, 0.0795]], "relaxed_in": "r²SCAN+rVV10", "starting_structure": "a calculated one from the Alexandria database"}, "ground_state": {"method": "r²SCAN+rVV10", "program": "dft", "energy_above_hull_meV_per_atom": 27, "magnetic_order": "none"}, "notes_on_the_results": {"notes": ["Holes, whose edge lies at the zone-boundary point k = (0.5, −0.5, 0): 2.37 mₑ at 5° from [1−10], 4.13 at 3° from [110] and 150 normal to the ab plane, with a harmonic mean of 4.47. Within the layers the mass runs from 2.37 mₑ at 5° from [1−10] to 4.14 at 2° from [110], with a harmonic mean of 3.01. Their density-of-states mass, with all bands and valleys, is 5.79 mₑ. At the edge's own wavevector, the next band lies 0.42 eV lower. Among the states within 0.1 eV of the edge, that vertical distance falls to about 0.30 eV.", "HSE06 puts the conduction bottom at zone-boundary point k = (−0.5, 0.5, 0.5), so the electrons' masses may differ from these.", "The gap of these bands, 0.88 eV, is well under HSE06's with spin–orbit coupling, 2.27, so their edges may be other states than the real ones, or have other shapes."], "on_the_method": {"known_error": "We have no test on bands as narrow as its electrons' and holes', whose masses depend strongly on the functional, and whose real carriers often hop as small polarons."}}, "run_times": {"this_property": ["r²SCAN+rVV10 single point with band energies, 6 runs (20 atoms, 112 k-points): from 12 s (bands at 136 k-points) to 36 s (bands at 320 k-points) on 16 vCPUs (Intel Xeon), summing to 1.8 min.", "BoltzTraP2, band interpolation and Boltzmann transport (20 atoms, 4 bands, 467 irreducible k-points): 10 s on 4 vCPUs (Intel Xeon).", "Together these used 30 vCPU-minutes."]}}